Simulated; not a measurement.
{"formula": "Fe2O3", "space_group": "R-3c", "property": "the elastic constants, and the bulk, shear and Young's moduli", "method": {"name": "small strains, starting from the crystal as relaxed in PBE", "program": "our DFT code", "run_in": "PBE", "as_run": ["Our DFT code strained the relaxed crystal, in PBE."], "in_general": "The cell is strained slightly along each independent direction, its atoms are relaxed, and the elastic constants are read from the stresses, in the ground state's own method and magnetic order. The moduli are Hill's means for a dense polycrystal at 0 K. They say how a perfect crystal gives at first, and nothing of when it yields or breaks. Our DFT code, VASP or ABINIT gives the forces and stresses, and our own scripts fit the constants to them. Outside our DFT code they also relax the atoms, and they correct VASP's stress for its cutoff."}, "notes": ["Our DFT code strained the relaxed crystal, in PBE."], "structure": {"cell": {"a": 5.007, "c": 13.869}, "sites": [["Fe", "12c", 0, 0, 0.144], ["O", "18e", 0.3098, 0, 0.25]], "relaxed_in": "PBE", "starting_structure": "a measured one from the Crystallography Open Database"}, "values": {"bulk_modulus_in_GPa": 171, "shear_modulus_in_GPa": 68, "Young's_modulus_in_GPa": 181}, "notes_on_the_results": {"notes": ["Elastic constants in GPa (atoms relaxed under strains of about 1%, x along a and y in the plane of a and b): C₁₁ = 282, C₁₂ = 136, C₁₃ = 111, C₃₃ = 261, C₄₄ = 60.8, C₁₄ = 13.6.", "A polycrystal, by Hill's mean: bulk modulus 171 GPa, shear modulus 68.4 GPa, Young's modulus 181 GPa, Poisson's ratio 0.32."]}, "run_times": {"this_calculation": ["Our DFT code, PBE relaxation in a fixed cell for the elastic constants, 5 runs (10 atoms, 8×8×8 k-mesh, spin-polarised): from 6 s (1 step) to 59 s (5 steps) on 16 vCPUs, summing to 2.5 min."]}}